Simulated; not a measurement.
{"formula": "EuAuIn4", "space_group": "Cmcm", "property": "surface energy and work function", "of": {"face": "(0 0 1)", "termination": "half a plane of In, with In at 0.37 Å and EuAuIn at 1.89 Å beneath it as cut"}, "method": {"name": "r²SCAN on a slab", "program": "dft", "known_error": "In our r²SCAN tests on four faces of Fe and Ni, work functions were 0.25 to 1.0 eV too low, and Fe's mean surface energy matched measurement; other magnets' are untested."}, "notes": ["The slab was started in the crystal's magnetic order, and no other was tried at the face.", "The surface stress is rough: in our test on one face of a metal, it went from 0.8 to 1.9 N/m with the mesh and the thickness.", "The moments are sizes, for each element's outermost atoms, however deep those lie. Each is within a sphere whose radius is about 0.4 of its atom's shortest bond, so a change in that bond at the face changes the value by that alone.", "The cut leaves half of one plane on each side, and a face that ends in a whole plane can have very different values.", "The cut breaks 20.3 Eu–In (3.36 to 3.93 Å), 12.7 In–In (3.09 to 3.43 Å) and 5.1 Au–In (2.79 Å) bonds per nm², for the two new faces together.", "The slab is bare and stoichiometric. A learned potential (PET-OMat) chose its cut and starting positions, from which r²SCAN relaxed it. A reconstruction may have been missed, and no other thickness was tried.", "The values leave out spin–orbit coupling.", "The remaining notes are on the crystal's structure and ground state.", "r²SCAN puts Eu's filled 4f levels too high, which narrows the gap of a compound of divalent Eu or closes it, and its volume can be 5% too small.", "r²SCAN can choose the wrong magnetic order in a metal."], "structure": {"cell": {"a": 4.609, "b": 17.122, "c": 7.577}, "sites": [["Eu", "4c", 0, 0.3758, 0.25], ["Au", "4c", 0, 0.7252, 0.25], ["In", "4a", 0, 0, 0], ["In", "4c", 0, 0.5632, 0.25], ["In", "8f", 0, 0.1792, 0.0485]], "relaxed_in": "r²SCAN", "starting_structure": "a measured one from the Crystallography Open Database", "slab": {"atoms": 48, "thickness_A": 15.2, "surface_cell": {"a": 8.87, "b": 9.22, "gamma": 105.1}}}, "values": {"surface_energy_J_per_m2": 0.76, "work_function_eV": 4.04, "tensile_surface_stress_averaged_over_directions_N_per_m": 0.7, "outer_atoms_move_out_from_slab_middle_A": {"In": -0.43}, "moment_within_spheres_of_topmost_atoms_μB": {"Eu": 6.91}, "their_moment_within_spheres_in_the_crystal_μB": {"Eu": 6.87}}, "ground_state": {"method": "r²SCAN", "program": "dft", "energy_above_hull_meV_per_atom": 0, "magnetic_order": "antiferromagnetic"}, "notes_on_the_results": {"notes": ["Another cut of this face gives 0.77 J/m², as the mean of its two sides.", "Another cut of this face gives 0.74 J/m²."]}, "run_times": {"this_property": ["The learned potential PET-OMat, first guess at the structure, which DFT may not use (24 atoms): 9 s on 4 vCPUs (AMD EPYC).", "The learned potential PET-OMat, screening and relaxations of candidate slabs, 3 runs (at most 96 atoms): from 78 s (1 face) to 4.7 min (12 faces) on 16 vCPUs, summing to 7.7 min.", "r²SCAN relaxation in a fixed cell, 7 runs (spin-polarised, cell with vacuum): from 7.2 min (48 atoms, 20 k-points, 7 steps) to 15 min (48 atoms, 20 k-points, 6 steps) on 16 vCPUs (Intel Xeon), summing to 75 min.", "r²SCAN single point, 10 runs (spin-polarised): from 2.9 min (48 atoms, 42 k-points, cell with vacuum) to 27 min (24 atoms, 460 k-points) on 16 vCPUs, summing to 98 min.", "Together these used 48 vCPU-hours.", "These runs were for 7 cuts of its faces together."]}}